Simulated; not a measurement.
{"formula": "KLi6SbO6", "space_group": "R-3m", "property": "refractive index and optical absorption", "method": {"name": "r²SCAN by independent particles, moved to HSE06's gap, without excitons, local fields, phonons or spin–orbit coupling", "program": "dft", "known_error": "In our tests on 54 crystals with direct gaps over 1.2 eV, it missed the refractive index measured below the gap by 3% on average, while Abbe numbers were about a quarter too high, and absorption near the edge was often only half the measured."}, "notes": ["If p, d or f levels of Sb form a band edge, spin–orbit coupling mixes them, which can brighten a weak or forbidden transition, though not one that parity forbids, and can shrink the spread between polarisations.", "The remaining notes are on the crystal's structure and ground state.", "The gap in r²SCAN is typically 20 to 30% too narrow, by our tests."], "structure": {"cell": {"a": 8.23, "c": 7.139}, "sites": [["K", "3a", 0, 0, 0], ["Li", "18g", 0.3435, 0, 0.5], ["Sb", "3b", 0, 0, 0.5], ["O", "18h", 0.1182, 0.8818, 0.655]], "relaxed_in": "r²SCAN", "starting_structure": "a calculated one, made by putting other elements into a structure from the Materials Project or the Crystallography Open Database and relaxing it with the learned potential PET-OMat"}, "values": {"refractive_index_at_long_wavelengths": 1.71, "electronic_permittivity": 2.91, "refractive_index_at_589_nm": 1.73, "refractive_index_at_589_nm_by_polarisation": {"across c": 1.74, "along c": 1.71}, "birefringence_at_long_wavelengths": 0.025, "birefringence_at_589_nm": 0.026, "abbe_number": 50, "onset_of_direct_absorption_at_1_per_μm_eV": 5.73, "onset_above_band_gap_eV": 0.53, "onset_of_direct_absorption_at_10_per_μm_eV": 6.26, "direct_absorption_at_589_nm_per_μm": 0, "efficiency_of_an_ideal_solar_cell_0.5_μm_thick_by_direct_absorption_percent": 0.0}, "ground_state": {"method": "r²SCAN", "program": "dft", "energy_above_hull_meV_per_atom": 0, "magnetic_order": "none"}, "notes_on_the_results": {"notes": ["Every transition is moved up by 1.06 eV, which makes the least direct gap 5.21 eV, as in HSE06. That is also its band gap.", "The transition across r²SCAN's least direct gap, at Γ, is forbidden or nearly so: its Kane energy 2|p|²/m is under 0.01 eV. The first transition at that point whose mean Kane energy is 1 eV or more lies 0.49 eV higher.", "Direct absorption that is under 1 per μm, but can still matter in a thick piece, begins at the least direct gap of 5.21 eV.", "Some polarisation reaches 1 per μm at 5.70 eV, and at 5.78 eV all of them do, a spread of 0.09 eV. By axis, it is first reached at 5.78 eV across c and 5.70 eV along c.", "Up to 12 eV, the mean ε₂, smoothed by 0.1 eV, has peaks of 1.9 at 7.2 eV and 5.8 at 10.1 eV.", "The onsets share the error of HSE06's gap. In our tests on crystals other than halides to which it gave 4 to 6 eV, HSE06 missed 14 measured band gaps by 0.4 eV on average, nearly always too narrow, and 28 edges of absorption by as much, either way."]}, "run_times": {"this_property": ["HSE06 single point with band energies (14 atoms, 54 k-points, bands at 2 k-points): 18 s on 16 vCPUs (AMD EPYC).", "r²SCAN single point with independent-particle optics (14 atoms, 144 k-points, 74 bands, k·p interpolation between the k-points): 41 s on 4 vCPUs (Intel Xeon).", "r²SCAN single point with independent-particle optics (14 atoms, 144 k-points, 1 k-point for the optics, 22 empty bands): 14 s on 4 vCPUs (Intel Xeon).", "Together these used 8.5 vCPU-minutes."]}}